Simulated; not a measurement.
{"material": "amorphous SiO₂/largely crystalline HfO₂ with an oxide layer of 50% In and 50% Nd", "family": "dipole layers between amorphous silica and largely crystalline hafnia", "design": {"dopant": "Nd", "codopant": "In", "share": 50}, "added_cations_1e14_per_cm2": {"In": 3.63, "Nd": 3.63}, "method": "Learned potentials made this structure. NEP89 quenched the two films, and PET-MAD relaxed them, and then, with every mass set to 25 u, melted the middle of the stack at 5000 K, held it at 3200 K for 4.5 ps, cooled it to 1400 K in 9 ps and then to 100 K, and relaxed it. r²SCAN in our DFT code at 500 eV (PAW, Γ point, dipole correction) then relaxed it for up to 12 steps, towards 0.12 eV/Å. Atoms tagged 0 stayed where the potentials put them, and those tagged 2 moved as one body. The undoped stacks' and crystalline oxides' values were calculated beforehand in our DFT code, with the same PAW files. A threshold shift is the vacuum step of a blank, which is the same stack with a layer of HfO₂, less this stack's. The learned potential is poor for open 4f shells, so it melted La in place of Nd, and only the DFT relaxation tells the two apart. There Nd is trivalent, with its 4f electrons held in the core, so their levels are left out of the gap.", "check_against_measurements": "This method missed its check: for six elements, differences between mean shifts were 0.32 V off, where 0.25 was allowed and predicting no change gives 0.44. That supports a large change's direction, and not its size. The other quantities are unchecked. No measured shift was compared for In. No measured shift was compared for Nd.", "limits": "There is no silicon channel, gate metal or fixed charge, and the layer was put at the interface by hand. The potentials have no explicit long-range electrostatics. PET-MAD's energies favour large dipoles more than r²SCAN's do, so it probably exaggerates differences between layers. The slab's free faces can set its gap. The melt's height is fixed by an assumed volume for each oxide, which the added thickness mostly repeats.", "note": "This is one small glass. Its step scatters from glass to glass by 0.6 to 1.2 V, depending on the layer, so only the mean of many is a prediction. A state's shares are as our DFT code divides it among the atoms, and another division would give other shares.", "caution": "Some of these results are doubtful; see the notes after them.", "zero_of_the_shifts": "The blank only adds HfO₂ to HfO₂, which should shift nothing, yet its vacuum step lies 0.26 ± 0.05 V from that of the stack with no layer, for an unknown cause. So the zero of these shifts is unsure by about that much, and those from the blank were mostly more negative than the measured ones.", "threshold_shift_of_all_cells_V": {"mean": -0.443, "standard_error": 0.072, "cells": 127, "mean_from_the_stack_with_no_layer": -0.181}, "r2SCAN": {"vacuum_step_hafnia_less_silica_eV": -1.648, "slab_gap_eV": 3.516, "highest_filled_state_shares": {"O": 0.96, "Si": 0.01, "Hf": 0.0, "In": 0.02, "Nd": 0.01}, "lowest_empty_state_shares": {"O": 0.49, "Si": 0.01, "Hf": 0.35, "In": 0.13, "Nd": 0.02}, "threshold_shift_V": 0.063, "largest_force_left_eV_per_angstrom": 0.322, "dopants": {"In": {"effective_coordination_number": 5.06, "oxygen_bond_angstrom": 2.148, "share_of_its_oxygens_on_Si": 0.44, "share_of_its_oxygens_on_Hf": 0.5}, "Nd": {"effective_coordination_number": 5.71, "oxygen_bond_angstrom": 2.442, "share_of_its_oxygens_on_Si": 0.5, "share_of_its_oxygens_on_Hf": 0.5}}, "Si_O_Si_bridges": 42, "oxygens_on_one_Si": 12, "O_O_bonds": 0}, "structure_from_the_learned_potentials": {"cell_angstrom": [10.5, 10.5, 29.0], "elements": "O O Si O O O O Si O O O Si O O O Si O Si Si O O O O O O O Si O Si Si O O O Si O O Si O Si O Si O O O O Si O O Si O Si O O O O Si O O Si O O Si Si O O Si Si O Si Si O O O Hf O Hf O Hf Hf Hf Hf Hf O O O O O Hf O O O O O O O Hf O Hf O Hf O Hf O O Hf O Hf O Hf O O O Hf O O O O Hf O O O O O Hf O Hf Hf O O O Hf O Hf O O O O Hf O Hf O O O O In O O O Nd In O O Nd Nd O Nd O O O O O In In O", "tags": "01110110011110011111010011011001010100000110011000001100011110110000110111122212122222121112121122212221112212111122212212121121121111112222212111111111111111111111", "positions_angstrom": [[8.967, 6.445, 8.175], [7.594, 3.692, 14.478], [2.766, 2.744, 11.349], [7.604, 7.414, 10.225], [9.405, 0.626, 8.062], [4.498, 9.507, 13.822], [9.493, 5.025, 10.432], [9.169, 3.607, 6.306], [5.308, 5.463, 5.348], [2.175, 4.576, 15.027], [8.758, 1.08, 12.873], [5.323, 9.445, 12.476], [5.116, 6.772, 9.693], [7.286, 8.563, 7.939], [1.901, 3.538, 7.588], [8.826, 6.631, 14.33], [7.29, 6.424, 14.806], [2.049, 4.373, 8.959], [9.658, 10.292, 9.406], [2.757, 9.635, 9.739], [4.008, 9.13, 7.428], [3.621, 4.749, 9.14], [6.119, 5.39, 7.78], [0.86, 5.498, 8.849], [2.232, 1.211, 11.593], [6.851, 10.097, 12.695], [3.455, 10.267, 8.424], [9.811, 3.854, 12.825], [1.787, 10.262, 10.87], [6.698, 5.622, 6.228], [3.082, 10.198, 5.266], [8.478, 10.388, 10.498], [2.336, 0.606, 7.6], [7.726, 0.624, 11.698], [7.866, 4.524, 5.881], [2.554, 1.841, 14.776], [9.377, 0.523, 6.435], [7.292, 7.122, 5.873], [1.704, 3.716, 5.986], [3.676, 7.601, 5.133], [1.979, 0.696, 6.005], [1.43, 9.387, 12.139], [5.563, 7.986, 11.895], [3.804, 6.419, 7.312], [4.608, 0.813, 8.946], [3.06, 3.372, 14.375], [6.644, 1.548, 10.893], [8.884, 2.026, 5.982], [8.414, 7.812, 8.85], [9.402, 3.874, 7.892], [4.685, 5.792, 8.504], [0.396, 0.261, 5.857], [1.795, 3.422, 10.252], [4.674, 3.497, 14.573], [2.661, 4.949, 5.423], [9.754, 5.168, 8.796], [0.123, 4.007, 5.624], [8.902, 6.302, 12.736], [9.212, 3.802, 14.341], [6.268, 5.49, 11.747], [9.729, 8.716, 9.061], [7.172, 8.71, 6.305], [10.014, 5.314, 11.986], [4.295, 2.57, 10.851], [8.358, 9.813, 5.936], [4.127, 9.036, 5.812], [3.829, 6.07, 5.73], [2.122, 2.226, 5.429], [6.207, 6.853, 10.908], [5.093, 1.225, 10.466], [5.762, 9.239, 5.639], [0.489, 0.329, 10.08], [5.367, 3.032, 18.681], [5.448, 4.974, 19.406], [3.077, 1.617, 19.443], [3.78, 9.446, 22.333], [0.279, 5.564, 23.813], [2.027, 1.609, 23.436], [0.32, 8.762, 16.185], [7.276, 4.202, 22.343], [9.092, 5.154, 19.609], [2.029, 6.861, 23.441], [9.018, 5.612, 21.861], [7.28, 8.009, 23.867], [9.016, 0.361, 21.85], [0.278, 8.007, 23.863], [3.87, 9.858, 20.209], [0.278, 4.198, 22.338], [3.576, 4.288, 20.219], [6.936, 9.092, 15.681], [6.336, 8.191, 18.015], [5.531, 8.331, 22.052], [4.258, 6.741, 19.548], [2.027, 5.611, 21.857], [0.119, 9.646, 20.259], [1.867, 10.395, 19.506], [7.276, 2.757, 23.865], [7.278, 9.448, 22.333], [9.025, 3.085, 22.049], [9.219, 8.23, 19.486], [9.027, 8.331, 22.049], [0.277, 9.447, 22.334], [7.272, 0.315, 23.807], [0.105, 6.758, 19.745], [4.478, 8.549, 18.702], [1.761, 9.411, 14.931], [9.024, 1.611, 23.435], [5.526, 3.085, 22.051], [1.878, 3.269, 19.286], [5.529, 5.614, 21.859], [6.713, 1.085, 16.076], [1.966, 5.183, 18.374], [7.255, 9.919, 17.457], [4.547, 6.442, 14.561], [3.78, 0.312, 23.806], [2.03, 3.082, 22.046], [0.278, 2.755, 23.858], [8.871, 1.022, 19.926], [5.525, 0.362, 21.847], [3.778, 8.006, 23.863], [7.141, 1.777, 20.158], [2.028, 8.332, 22.049], [4.023, 8.508, 16.781], [5.53, 6.861, 23.446], [7.836, 9.736, 19.858], [10.489, 1.514, 17.067], [5.526, 1.608, 23.436], [9.294, 4.378, 17.787], [1.358, 2.954, 17.35], [0.27, 0.314, 23.806], [5.189, 1.346, 19.788], [9.912, 2.736, 15.361], [2.16, 6.485, 19.799], [7.983, 6.77, 19.442], [2.269, 8.366, 19.017], [1.257, 10.436, 17.484], [7.275, 5.565, 23.823], [9.027, 6.862, 23.445], [3.775, 2.754, 23.865], [3.778, 4.198, 22.34], [2.025, 0.359, 21.853], [8.648, 1.159, 17.882], [3.778, 5.564, 23.815], [2.723, 3.507, 12.749], [5.781, 7.18, 16.125], [9.23, 8.875, 17.622], [7.271, 4.395, 20.196], [5.928, 5.37, 17.509], [0.784, 0.623, 13.62], [5.915, 5.031, 13.714], [5.434, 0.103, 18.266], [9.539, 8.012, 14.746], [3.925, 0.04, 15.698], [7.071, 3.309, 16.877], [9.649, 5.3, 15.004], [2.313, 6.9, 14.003], [0.314, 4.132, 20.284], [4.691, 10.45, 11.378], [0.957, 5.938, 12.309], [0.367, 1.601, 19.337], [1.107, 6.953, 16.194], [0.727, 4.904, 16.587], [7.876, 0.15, 14.604], [9.857, 0.133, 15.536]]}, "structure_after_r2SCAN": {"cell_angstrom": [10.5, 10.5, 29.0], "elements": "O O Si O O O O Si O O O Si O O O Si O Si Si O O O O O O O Si O Si Si O O O Si O O Si O Si O Si O O O O Si O O Si O Si O O O O Si O O Si O O Si Si O O Si Si O Si Si O O O Hf O Hf O Hf Hf Hf Hf Hf O O O O O Hf O O O O O O O Hf O Hf O Hf O Hf O O Hf O Hf O Hf O O O Hf O O O O Hf O O O O O Hf O Hf Hf O O O Hf O Hf O O O O Hf O Hf O O O O In O O O Nd In O O Nd Nd O Nd O O O O O In In O", "tags": "01110110011110011111010011011001010100000110011000001100011110110000110111122212122222121112121122212221112212111122212212121121121111112222212111111111111111111111", "positions_angstrom": [[8.967, 6.445, 8.175], [7.331, 3.748, 14.273], [2.724, 2.742, 11.301], [7.604, 7.43, 10.212], [9.405, 0.626, 8.062], [4.249, 9.428, 13.632], [9.436, 5.094, 10.405], [9.169, 3.607, 6.306], [5.308, 5.463, 5.348], [2.13, 4.695, 14.848], [8.677, 1.066, 12.79], [5.216, 9.423, 12.382], [5.091, 6.866, 9.61], [7.286, 8.563, 7.939], [1.901, 3.538, 7.588], [8.535, 6.726, 14.268], [6.992, 6.47, 14.688], [2.043, 4.378, 8.95], [9.617, 10.284, 9.408], [2.699, 9.672, 9.731], [4.008, 9.13, 7.428], [3.61, 4.771, 9.161], [6.119, 5.39, 7.78], [0.86, 5.498, 8.849], [2.168, 1.233, 11.621], [6.734, 10.1, 12.615], [3.455, 10.267, 8.424], [9.663, 4.0, 12.748], [1.746, 10.27, 10.894], [6.698, 5.622, 6.228], [3.082, 10.198, 5.266], [8.362, 10.354, 10.416], [2.336, 0.606, 7.6], [7.66, 0.619, 11.627], [7.866, 4.524, 5.881], [2.414, 1.953, 14.626], [9.377, 0.523, 6.435], [7.292, 7.122, 5.873], [1.704, 3.716, 5.986], [3.676, 7.601, 5.133], [1.979, 0.696, 6.005], [1.427, 9.374, 12.158], [5.546, 7.978, 11.826], [3.804, 6.419, 7.312], [4.608, 0.813, 8.946], [2.971, 3.468, 14.258], [6.603, 1.586, 10.856], [8.884, 2.026, 5.982], [8.414, 7.812, 8.85], [9.402, 3.874, 7.892], [4.685, 5.792, 8.504], [0.396, 0.261, 5.857], [1.748, 3.397, 10.205], [4.578, 3.584, 14.577], [2.661, 4.949, 5.423], [9.754, 5.168, 8.796], [0.123, 4.007, 5.624], [8.712, 6.403, 12.683], [8.937, 3.892, 14.196], [6.199, 5.46, 11.561], [9.731, 8.713, 9.059], [7.172, 8.71, 6.305], [9.882, 5.462, 11.956], [4.248, 2.576, 10.807], [8.358, 9.813, 5.936], [4.127, 9.036, 5.812], [3.829, 6.07, 5.73], [2.122, 2.226, 5.429], [6.187, 6.874, 10.816], [5.067, 1.25, 10.439], [5.762, 9.239, 5.639], [0.397, 0.325, 10.177], [4.665, 3.109, 18.334], [4.729, 5.06, 19.044], [2.409, 1.741, 19.239], [3.049, 9.557, 22.003], [-0.452, 5.675, 23.483], [1.296, 1.72, 23.106], [0.012, 8.914, 16.082], [6.545, 4.313, 22.013], [8.339, 5.079, 19.22], [1.298, 6.972, 23.111], [8.287, 5.723, 21.531], [6.549, 8.12, 23.538], [8.285, 0.472, 21.52], [-0.453, 8.118, 23.533], [3.151, 9.899, 19.876], [-0.453, 4.309, 22.008], [2.899, 4.378, 19.918], [6.467, 9.078, 15.533], [5.656, 8.272, 17.849], [4.8, 8.442, 21.722], [3.537, 6.84, 19.21], [1.296, 5.722, 21.527], [-0.586, 9.754, 19.941], [1.18, 10.527, 19.237], [6.544, 2.868, 23.535], [6.546, 9.558, 22.003], [8.294, 3.196, 21.719], [8.538, 8.236, 19.19], [8.296, 8.442, 21.719], [-0.454, 9.558, 22.004], [6.541, 0.426, 23.477], [-0.583, 6.82, 19.531], [3.768, 8.621, 18.326], [1.42, 9.627, 14.811], [8.293, 1.722, 23.105], [4.795, 3.196, 21.721], [1.217, 3.4, 19.063], [4.798, 5.724, 21.529], [6.156, 1.055, 15.751], [1.302, 5.353, 18.136], [6.639, 9.968, 17.285], [4.272, 6.545, 14.198], [3.048, 0.423, 23.476], [1.298, 3.193, 21.716], [-0.453, 2.866, 23.528], [8.205, 1.121, 19.596], [4.794, 0.473, 21.517], [3.047, 8.117, 23.533], [6.448, 1.84, 19.808], [1.297, 8.443, 21.719], [3.48, 8.559, 16.382], [4.798, 6.972, 23.116], [7.153, 9.785, 19.536], [9.876, 1.718, 16.861], [4.795, 1.718, 23.106], [8.307, 3.862, 17.655], [0.791, 3.141, 17.124], [-0.461, 0.425, 23.476], [4.492, 1.439, 19.434], [9.693, 2.755, 15.057], [1.431, 6.676, 19.525], [7.412, 6.714, 18.749], [1.505, 8.486, 18.566], [0.717, 10.681, 17.263], [6.544, 5.676, 23.493], [8.296, 6.973, 23.115], [3.044, 2.865, 23.535], [3.047, 4.309, 22.01], [1.294, 0.47, 21.523], [8.058, 1.06, 17.582], [3.047, 5.675, 23.485], [2.744, 3.607, 12.634], [5.325, 7.225, 15.885], [8.753, 8.922, 17.382], [6.506, 4.526, 19.918], [5.235, 5.44, 17.17], [0.556, 0.807, 13.552], [5.697, 5.143, 13.504], [4.711, 0.198, 17.88], [9.137, 8.163, 14.673], [3.754, 0.136, 15.43], [6.283, 3.356, 16.464], [9.33, 5.366, 14.975], [2.141, 7.399, 13.74], [-0.397, 4.231, 19.968], [4.629, 10.467, 11.313], [0.787, 6.144, 12.282], [-0.288, 1.741, 19.096], [0.861, 7.14, 15.786], [0.672, 5.093, 16.16], [7.626, 0.032, 14.515], [9.522, 0.228, 15.36]]}, "notes_on_the_results": {"known_limit": "Where our DFT code holds a lanthanide's 4f shell in the core, it uses pslibrary's PAW files with an added f projector. That projector was set by agreement with VASP, so a repeat in VASP isn't wholly independent. "}, "run_times": ["melt and quench of 2 cells with the learned potential PET-MAD, 64 runs (164 atoms): 2,757 to 4,960 s each on 4 vCPUs (AMD EPYC, Intel Xeon).", "r²SCAN relaxation in our DFT code, 127 runs (164 atoms): 118 to 1,465 s each on 16 vCPUs (AMD EPYC, Intel Xeon).", "HSE06 single point in our DFT code, 4 runs (164 atoms): 840 to 1,235 s each on 16 vCPUs (Intel Xeon)."]}